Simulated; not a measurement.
{"formula": "Sr2FeAuO6", "space_group": "C2/m", "property": "electronic permittivity and Born charges", "method": {"name": "HSE06 perturbation theory, with the ions held, on the structure from r²SCAN+U (U = 2.5 eV on Fe), in its magnetic order and averaged over that order's domains", "program": "dft", "known_error": "In our tests of HSE06 on 15 magnetic insulators, beside four in which it gave no value or didn't finish, the electronic permittivity was typically 6% from the measured one, and no crystal's mean error was much over 10%, except in two compounds of Eu, whose values were 20 and 51% too high."}, "notes": ["The indices and the reflectance, at normal incidence, hold well below the gap and above the vibrations, and the polarisability is by Clausius and Mossotti's relation. A single permittivity is a mean over directions, and the single index and the reflectance follow from the mean electronic permittivity. The principal indices are listed lowest first, and the birefringence is their spread.", "Tensors have x along a and y in the plane of a and b, and a Born tensor is that of the atom at its site's listed position, with a row for each direction of the field. An element's sites are numbered in the structure's order.", "The structure's stability wasn't tested in HSE06.", "The values leave out spin–orbit coupling.", "The remaining notes are on the crystal's structure and ground state.", "In our tests on oxides, the gap in r²SCAN with a U missed measured ones by 0.5 eV on average, and was about as often too wide as too narrow.", "r²SCAN+U can choose the wrong magnetic order, or give one to a crystal that really has none."], "caution": "Some of these results are doubtful; see the notes after them.", "values": {"electronic_permittivity": 7.67, "refractive_index": 2.77, "principal_refractive_indices": [2.748, 2.768, 2.791], "birefringence": 0.043, "reflectance_below_the_gap": 0.22, "electronic_polarisability_Å3_per_formula_unit": 20.3, "electronic_permittivity_tensor": [[7.58, 0, -0.08], [0, 7.66, 0], [-0.08, 0, 7.76]], "born_charges_e": [{"site": "Sr", "mean": 2.51, "tensor": [[2.48, 0, -0.16], [0, 2.48, 0], [0.04, 0, 2.56]]}, {"site": "Fe", "mean": 6.43, "tensor": [[6.45, 0, 0.91], [0, 6.4, 0], [-1.05, 0, 6.44]]}, {"site": "Au", "mean": 3.48, "tensor": [[3.44, 0, -0.63], [0, 3.43, 0], [0.58, 0, 3.57]]}, {"site": "O1", "mean": -2.52, "tensor": [[-3.54, 0, -1.39], [0, -1.4, 0], [-1.37, 0, -2.6]]}, {"site": "O2", "mean": -2.47, "tensor": [[-1.94, -0.89, 0.7], [-0.92, -3.0, 1.35], [0.78, 1.25, -2.48]]}]}, "structure": {"cell": {"a": 9.668, "b": 5.559, "c": 5.653, "beta": 125.79}, "sites": [["Sr", "4i", 0.2501, 0, 0.7536], ["Fe", "2a", 0, 0, 0], ["Au", "2d", 0, 0.5, 0.5], ["O", "4i", 0.2474, 0, 0.3094], ["O", "8j", 0.0341, 0.2484, 0.7862]], "relaxed_in": "r²SCAN+U (U = 2.5 eV on Fe)", "starting_structure": "a calculated one from the Alexandria database"}, "ground_state": {"method": "r²SCAN+U", "program": "dft", "energy_above_hull_meV_per_atom": 73, "magnetic_order": "antiferromagnetic"}, "notes_on_the_results": {"notes": ["Where the gap without exact exchange is narrow or closed, as it is here, HSE06's electronic permittivity can be far off.", "The remaining notes are on the crystal's structure and ground state.", "The crystal's relaxation began in space group R-3 with 10 atoms in the primitive cell, and didn't keep that symmetry."]}, "run_times": {"this_property": ["HSE06 single point (20 atoms, 32 k-points, spin-polarised): 77 s on 16 vCPUs (Intel Xeon).", "HSE06 DFPT permittivity and Born charges with their ground state (20 atoms, 32 k-points, further k-points of its own for the field's response, spin-polarised): 49 min on 32 vCPUs (Intel Xeon).", "Together these used 27 vCPU-hours."]}}